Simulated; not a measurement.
{"formula": "RbFeF4", "space_group": "Pmmn", "property": "effective masses", "method": {"name": "r²SCAN+U without spin–orbit coupling or phonons, as the bare bands' conductivity masses, averaged over each edge's carriers at 300 K", "program": "The DFT code and BoltzTraP2 26.3.1"}, "notes": ["A carrier's mass is the harmonic mean over directions.", "The distance to the next band is the least at one k-point, among the states within 0.1 eV of the edge.", "The moments are held in their order, which a real crystal may have lost at 300 K. Another order, even of nearly the same energy, can halve or double a heavy mass.", "Values are capped at 50 mₑ. A heavier mass is only rough, and the interpolation's noise can make it far too light.", "These masses can depend strongly on the U, and with the same U two codes differed by a quarter in one of our tests. Real carriers in such a crystal may hop as small polarons, which are left out.", "The remaining notes are on the crystal's structure and ground state.", "In our tests on five chlorides and bromides, the gap in r²SCAN with a U was up to 1.5 eV too narrow. We have tested no fluoride, whose gap may be several eV too narrow.", "r²SCAN+U can choose the wrong magnetic order, or give one to a crystal that really has none."], "caution": "Some of these results are doubtful; see the notes after them.", "structure": {"origin_choice": 2, "cell": {"a": 7.593, "b": 7.616, "c": 6.34}, "sites": [["Rb", "2a", 0.25, 0.25, 0.4564], ["Rb", "2b", 0.25, 0.75, 0.4861], ["Fe", "4c", 0, 0, 0], ["F", "4e", 0.25, 0.5524, 0.0549], ["F", "4f", 0.0475, 0.25, 0.0506], ["F", "8g", 0.0395, 0.0252, 0.7087]], "relaxed_in": "r²SCAN+U (U = 2.5 eV on Fe)", "starting_structure": "a calculated one from the Materials Project"}, "values": {"electron_mass_mₑ": "over 50", "electron_masses_by_direction_mₑ": {"along b": "over 50", "along a": "over 50", "along c": "over 50"}, "electron_density_of_states_mass_mₑ": 40, "effective_density_of_conduction_states_at_300_K_per_cm3": 6.3e+21, "distance_to_the_next_conduction_band_of_its_spin_eV": 0.0, "hole_mass_mₑ": 8.8, "hole_masses_by_direction_mₑ": {"along b": 5.7, "along a": 8.5, "along c": 22}, "hole_density_of_states_mass_mₑ": 12, "effective_density_of_valence_states_at_300_K_per_cm3": 1e+21, "distance_to_the_next_valence_band_of_its_spin_eV": 0.0}, "ground_state": {"method": "r²SCAN+U", "program": "dft", "energy_above_hull_meV_per_atom": 0, "magnetic_order": "antiferromagnetic"}, "notes_on_the_results": {"notes": ["Electrons: 93 mₑ along b, 110 along a and over 60000 along c, with a harmonic mean of 150. Their density-of-states mass, with all bands and valleys, is 40.0 mₑ. Four bands of one spin meet at the edge, to within 5 meV.", "Two bands of one spin meet at the valence top, to within 5 meV.", "The magnetic cell is twice as large as the crystal's primitive cell. That folds the bands, so the next band can be the same one, brought from another wavevector.", "The remaining notes are on the crystal's structure and ground state.", "The crystal's relaxation began in space group P2_12_12 with 24 atoms in the primitive cell, and ended within 0.03 Å of the higher symmetry of space group Pmmn."], "on_the_method": {"known_error": "We have no test on magnets or on bands as narrow as its electrons' and holes', whose masses depend strongly on the functional and the U, and whose real carriers often hop as small polarons."}}, "run_times": {"this_property": ["r²SCAN+U single point with band energies, 7 runs (48 atoms, 75 k-points, spin-polarised): from 30 s (bands at 1 k-point) to 3.4 min (bands at 160 k-points) on 16 vCPUs, summing to 16 min.", "BoltzTraP2, band interpolation and Boltzmann transport (48 atoms, 32 bands, 100 irreducible k-points): 7 s on 4 vCPUs (AMD EPYC).", "Together these used 4.3 vCPU-hours."]}}